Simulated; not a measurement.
{"series": "CH3C(CH3)N* + O* → CH3C(CH2)N* + OH*, on the clean faces of conductors", "what_changes": "the face", "about": "These values are gathered from the members' own records, and the series may have further members that aren't given here. A pair of members is compared in the methods that have both. The methods disagree on it if two put it in opposite orders, each by more than any stated margin, and it's otherwise too close to tell if one is within that margin. Signs are counted likewise. A percentage is null where the mean size is within the margin. Agreement between methods doesn't show that they're right.", "quantities": [{"quantity": "the reaction's energy, in eV", "methods_and_checks": ["Plane-wave PAW DFT. rev-vdW-DF2 made the structures and vibrations, from starts that learned potentials proposed, and r²SCAN+rVV10, optB88-vdW and RPBE are single points on those structures. optB88-vdW is close kin to rev-vdW-DF2, so their agreement shows little, and RPBE has no dispersion, so it binds large fragments too weakly. A star marks what is adsorbed. Each fragment is alone in its cell on a clean face, where a film that grows is crowded and rough. Energies are electronic, with no zero-point energy unless they say so. Against 9 binding energies of H, O and small molecules on Ru, Rh and Ir, derived from measurements, the mean absolute error was 0.33 eV (29% of the mean size) in rev-vdW-DF2, 0.49 (43%) in r²SCAN+rVV10, 0.33 (29%) in optB88-vdW and 0.29 (25%) in RPBE. In rev-vdW-DF2, all of them were too strong. RPBE's error is mostly that of NH₃ and two alkanes, which it binds too weakly or not at all. In rev-vdW-DF2, 7 differences between them of over 0.2 eV (0.61 on average) were 25% off, and 100% had the right sign. So rev-vdW-DF2 missed our pass mark (0.2 eV and 25%, with differences under 50% off and 85% right in sign). Trends between faces are barely tested. No measured case had a halogen, a precursor or a large ligand, or was on Mo or a compound."], "members": [{"member": "Co(0001)", "rev-vdW-DF2": 0.24, "r²SCAN+rVV10": -0.11, "optB88-vdW": 0.37, "RPBE": 0.48}, {"member": "Mo(110)", "rev-vdW-DF2": 0.46, "r²SCAN+rVV10": 0.41, "optB88-vdW": 0.56, "RPBE": 0.62}, {"member": "Mo(111)", "rev-vdW-DF2": 0.11, "r²SCAN+rVV10": 0.01, "optB88-vdW": 0.16, "RPBE": 0.01}, {"member": "Mo(321)", "rev-vdW-DF2": 0.02, "r²SCAN+rVV10": -0.03, "optB88-vdW": 0.1, "RPBE": 0.16}, {"member": "Ni(111)", "rev-vdW-DF2": 0.34, "r²SCAN+rVV10": 0.19, "optB88-vdW": 0.39, "RPBE": 0.57}, {"member": "W(110)", "rev-vdW-DF2": 0.58, "r²SCAN+rVV10": 0.51, "optB88-vdW": 0.69, "RPBE": 0.71}], "agreement": {"margin": 0.05, "all methods but RPBE": {"on_each_member's_sign": {"agree": 3, "disagree": 1, "too_close_to_tell": 2}, "on_each_pair's_order": {"agree": 11, "disagree": 2, "too_close_to_tell": 2}}, "all methods": {"on_each_member's_sign": {"agree": 3, "disagree": 1, "too_close_to_tell": 2}, "on_each_pair's_order": {"agree": 10, "disagree": 3, "too_close_to_tell": 2}}, "r²SCAN+rVV10 against rev-vdW-DF2": {"on_each_member's_sign": {"agree": 3, "disagree": 1, "too_close_to_tell": 2}, "on_each_pair's_order": {"agree": 12, "disagree": 2, "too_close_to_tell": 1}, "mean_difference": -0.128, "mean_absolute_difference_as_percent_of_the_mean_size": 44.0, "mean_absolute_difference_in_changes_between_members_as_percent_of_their_mean_size": 46.3}, "optB88-vdW against rev-vdW-DF2": {"on_each_member's_sign": {"agree": 5, "disagree": 0, "too_close_to_tell": 1}, "on_each_pair's_order": {"agree": 14, "disagree": 0, "too_close_to_tell": 1}, "mean_difference": 0.0867, "mean_absolute_difference_as_percent_of_the_mean_size": 29.7, "mean_absolute_difference_in_changes_between_members_as_percent_of_their_mean_size": 15.2}, "RPBE against rev-vdW-DF2": {"on_each_member's_sign": {"agree": 4, "disagree": 0, "too_close_to_tell": 2}, "on_each_pair's_order": {"agree": 13, "disagree": 1, "too_close_to_tell": 1}, "mean_difference": 0.133, "mean_absolute_difference_as_percent_of_the_mean_size": 57.1, "mean_absolute_difference_in_changes_between_members_as_percent_of_their_mean_size": 51.1}}}, {"quantity": "the barrier, as the rise from the reactants to the highest of them, the top and the products, in eV", "methods_and_checks": ["Plane-wave PAW DFT. rev-vdW-DF2 made the structures and vibrations, from starts that learned potentials proposed, and r²SCAN+rVV10, optB88-vdW and RPBE are single points on those structures. optB88-vdW is close kin to rev-vdW-DF2, so their agreement shows little, and RPBE has no dispersion, so it binds large fragments too weakly. A star marks what is adsorbed. Each fragment is alone in its cell on a clean face, where a film that grows is crowded and rough. Energies are electronic, with no zero-point energy unless they say so. Against 15 barriers of small molecules on Ru, Rh, Ir and NiAl, derived from measurements (three are those of functionals that match molecular beams, one of them RPBE), the mean absolute error was 0.41 eV (46% of the mean size) in rev-vdW-DF2, 0.50 (55%) in r²SCAN+rVV10, 0.35 (39%) in optB88-vdW and 0.16 (18%) in RPBE. On average rev-vdW-DF2 put the 7 from the gas 0.56 eV (77%) too low, the 5 splittings on the surface 0.29 eV (31%) too low and the 3 recombinations 0.28 eV (22%) too high. In rev-vdW-DF2, 29 differences between them of over 0.2 eV (0.87 on average) were 58% off, and 86% had the right sign. So rev-vdW-DF2 missed our pass mark (0.2 eV and 25%, with differences under 50% off and 85% right in sign). RPBE met it. Trends between faces are barely tested. No measured case had a halogen, a precursor or a large ligand, or was on Mo or a silicide."], "members": [{"member": "Co(0001)", "rev-vdW-DF2": 1.01, "r²SCAN+rVV10": 0.93, "optB88-vdW": 1.03, "RPBE": 1.04}, {"member": "Mo(110)", "rev-vdW-DF2": 1.28, "r²SCAN+rVV10": 1.32, "optB88-vdW": 1.36, "RPBE": 1.42}, {"member": "Mo(111)", "rev-vdW-DF2": 0.79, "r²SCAN+rVV10": 0.82, "optB88-vdW": 0.78, "RPBE": 0.53}, {"member": "Mo(321)", "rev-vdW-DF2": 1.12, "r²SCAN+rVV10": 1.12, "optB88-vdW": 1.26, "RPBE": 1.37}, {"member": "Ni(111)", "rev-vdW-DF2": 0.99, "r²SCAN+rVV10": 0.97, "optB88-vdW": 1.01, "RPBE": 1.04}, {"member": "W(110)", "rev-vdW-DF2": 1.31, "r²SCAN+rVV10": 1.35, "optB88-vdW": 1.39, "RPBE": 1.42}], "agreement": {"margin": 0.05, "all methods but RPBE": {"on_each_member's_sign": {"agree": 6, "disagree": 0}, "on_each_pair's_order": {"agree": 13, "disagree": 0, "too_close_to_tell": 2}}, "all methods": {"on_each_member's_sign": {"agree": 6, "disagree": 0}, "on_each_pair's_order": {"agree": 11, "disagree": 0, "too_close_to_tell": 4}}, "r²SCAN+rVV10 against rev-vdW-DF2": {"on_each_member's_sign": {"agree": 6, "disagree": 0}, "on_each_pair's_order": {"agree": 13, "disagree": 0, "too_close_to_tell": 2}, "mean_difference": 0.00167, "mean_absolute_difference_as_percent_of_the_mean_size": 3.2, "mean_absolute_difference_in_changes_between_members_as_percent_of_their_mean_size": 22.6}, "optB88-vdW against rev-vdW-DF2": {"on_each_member's_sign": {"agree": 6, "disagree": 0}, "on_each_pair's_order": {"agree": 13, "disagree": 0, "too_close_to_tell": 2}, "mean_difference": 0.055, "mean_absolute_difference_as_percent_of_the_mean_size": 5.4, "mean_absolute_difference_in_changes_between_members_as_percent_of_their_mean_size": 27.7}, "RPBE against rev-vdW-DF2": {"on_each_member's_sign": {"agree": 6, "disagree": 0}, "on_each_pair's_order": {"agree": 11, "disagree": 0, "too_close_to_tell": 4}, "mean_difference": 0.0533, "mean_absolute_difference_as_percent_of_the_mean_size": 12.9, "mean_absolute_difference_in_changes_between_members_as_percent_of_their_mean_size": 82.1}}}]}